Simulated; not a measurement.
{"subject": "Diffusion of one Au adatom on bare NiSi(010), in the setting Pnma, whose b is the shortest axis", "series": ["Adatoms on bare NiSi(010), in the setting Pnma, whose b is the shortest axis, in which the adatom changes", "Au adatoms on bare faces of compounds and semiconductors, in which the substrate changes"], "substrate": "The cell has Ni₄₀Si₄₀ and one adatom, in 10.18 × 11.09 Å at 90°, and is 22.1 Å high. The slab was cut from the bulk crystal, with 5 atomic layers. The lowest 2 are held at the bulk's places. Its lattice constants are r²SCAN+rVV10's. This five-layer slab takes a (1×2) distortion of up to 0.5 Å, which is calculated and not a measured one, and an adsorbate can change it. So a structure in which the slab's atoms have moved far can count some of that gain as binding. The clean slab was relaxed in each semilocal method, also from one random shake, which found nothing lower by over 0.02 eV.", "method": {"r²SCAN+rVV10": "Plane-wave PAW in the DFT code, with a cutoff of 510 eV (the middle of a smooth one), 3 × 3 k-points centred on Γ, Gaussian smearing of 0.15 eV extrapolated to zero, and a dipole correction. Sites and saddles were run without spin, unless a test of each found a lower magnetic state. Each site and saddle is converged to 0.03 eV/Å on DFT's own forces, and each saddle's DFT curvature along its path is negative or nearly zero, unless a doubt says otherwise. Forces had an SCF tolerance of 1e-6 eV an atom, which is looser than the default. Each energy had the default, and the program's search for lower electronic states.", "rev-vdW-DF2": "Converged in the same way in the same cell, with a cutoff of 420 eV. Its points began at r²SCAN+rVV10's, and it had no search of its own for other sites or paths.", "RPBE": "Converged in the same way in the same cell, with a cutoff of 420 eV. r²SCAN+rVV10's points didn't give its barriers, so it had a search of its own, from those paths.", "search": "The learned potential PET-OMat-S v1.0.0 and then PET-MAD-S v1.6.0, corrected to this case's 72 r²SCAN+rVV10 points, proposed the structures. From 25 unlike places it found 7 sites and traced 17 paths between sites. Exchange with the surface's atoms isn't covered. Every energy here is DFT's, but which sites a saddle joins, and the stability of each point in other directions, rest on that corrected potential.", "left_out": "The energies have no zero-point or thermal part, and no spin–orbit coupling. The cell is neutral, and the surface has no defects but those named."}, "known_errors": ["Against 87 measured barriers on flat faces, mostly of metals, r²SCAN+rVV10's median error is 26% (0.08 eV), more often too high than too low, which misses our mark of 20%. Between cases that share an adatom or a substrate and differ by over 0.1 eV, it has the right order in 169 of 186 pairs, with a mean error of 47% of the mean difference. The measurements have errors too, and those of different laboratories sometimes differ severalfold. Only 9 of them aren't on metals (Ge(001), Si(001), TiO2(110), graphene), and there the median error is 31% (0.09 eV), or 26% in PBEsol.", "Against 26 measured adsorption energies of metal atoms, nearly all on metals, r²SCAN+rVV10's median error is 26% (0.53 eV; always guessing the measured median gives 15%), and it binds too strongly in 21. That misses our mark of 10%.", "A harder search from other starts, begun on another potential, was made for 19 random cases of this sort (4 slower ones, on the less symmetric faces above all, had not ended, and may do worse). It changed 1 of 18 barriers by over 0.03 eV (+0.12 eV), and 3 more had a value in only one of the searches. Rearranged structures are only met by chance, and it met one over 0.1 eV below the usual search's lowest in 4 of those cases. In one its lowest site was 0.1 eV (3%) lower.", "Thicker or wider slabs of this sort weren't tried with an adatom."], "meanings": "An adsorption energy is from the clean slab and the free atom, and is negative where the atom binds. A barrier for hopping is the highest saddle on the lowest route that was found from the adatom's lowest site to a copy of it, less that site's energy. A structure counts as rearranged, and not as a site, if an atom of the slab has left its place, or if the adatom lies over 2 Å below where it would touch the slab from above (by covalent radii).", "doubts": ["Some of these results are doubtful; see the notes after them."], "energies_eV": {"barrier for hopping, in the easiest direction": {"r²SCAN+rVV10": 0.16, "rev-vdW-DF2": 0.146, "RPBE": 0.108}, "barrier for hopping, in any other direction": {"r²SCAN+rVV10": 1.262, "rev-vdW-DF2": 1.12, "RPBE": 1.04}, "adsorption energy": {"r²SCAN+rVV10": -4.079, "rev-vdW-DF2": -3.723, "RPBE": -2.997}}, "agreement_between_methods": ["The barrier for hopping spans 0.052 eV among these 3 methods, or 38% of their mean size.", "The adsorption energy spans 1.082 eV among these 3 methods, or 30% of their mean size.", "They agree on the sign of each energy that more than one of them gives."], "rates_per_second": {"about": "At 25, 100, 250 and 400 °C, for crossing one copy of that saddle from the site that its barrier counts from, by transition-state theory with no tunnelling or recrossing. Every method takes r²SCAN+rVV10's prefactors, which treat the adatom alone, on a held slab, as a quantum harmonic oscillator. The prefactors haven't been checked against measurements, and an error of 0.1 eV in a barrier changes a rate 49-fold at 25 °C and 5.6-fold at 400 °C.", "hopping, in the easiest direction": {"prefactor": "1.6e12, 1.6e12, 1.6e12, 1.6e12 (from vibrations of 1.8, 2.5 and 3.0 THz at the site, and 2.8 and 3.1 THz across the saddle)", "note": "The barrier is under 3 kT from 250 °C in RPBE, and from 400 °C in r²SCAN+rVV10 and rev-vdW-DF2. The motion is then no longer by separate hops, and the rate is only a scale.", "r²SCAN+rVV10": "3.1e9, 1.1e10, 4.6e10, 1.0e11", "rev-vdW-DF2": "5.4e9, 1.7e10, 6.2e10, 1.3e11", "RPBE": "2.4e10, 5.5e10, 1.4e11, 2.5e11", "fastest_over_slowest": "7.6, 5, 3.2, 2.5"}, "hopping, in any other direction": {"prefactor": "2.0e12, 2.0e12, 2.0e12, 2.0e12 (from vibrations of 1.8, 2.5 and 3.0 THz at the site, and 2.1 and 3.4 THz across the saddle)", "r²SCAN+rVV10": "9.2e-10, 1.8e-5, 1.4e0, 7.0e2", "rev-vdW-DF2": "2.3e-7, 1.5e-3, 3.2e1, 8.1e3", "RPBE": "5.2e-6, 1.8e-2, 1.9e2, 3.2e4", "fastest_over_slowest": "5.7e3, 1.0e3, 1.4e2, 46"}}, "routes_in_r²SCAN+rVV10": {"barrier for hopping, in the easiest direction": "On the corrected potential the route has 4 moves, of 1.8, 1.3, 1.8 and 1.3 Å, and advances by (-5.1, 0.0) Å.", "barrier for hopping, in any other direction": "On the corrected potential the route has 7 moves, of 2.7, 2.7, 1.3, 1.8, 2.7, 2.8 and 1.3 Å, and advances by (0.0, 11.1) Å."}, "sites_and_saddles_in_r²SCAN+rVV10": {"lowest site": {"nearest_neighbours_A": "1 Si at 2.38, 1 Si at 2.43, 1 Ni at 2.61, 1 Si at 2.94, 1 Ni at 2.96", "height_over_the_clean_slab's_outermost_atom_A": 1.13, "most_displaced_atom_of_the_slab": "Si, by 0.14 Å", "adatom's_Bader_charge_e": -0.68, "adatom's_Hirshfeld_moment_muB": 0.0, "change_in_the_work_function_eV": 0.11, "atoms_around_the_adatom_A": "Au 0.00 0.00 0.00; Si 0.31 -2.13 -1.03; Si -2.15 0.51 -1.02; Ni 1.18 2.02 -1.15; Si -0.35 1.19 -2.66; Ni 1.29 -0.46 -2.62; Ni -1.23 -1.07 -2.65; Si 2.86 0.58 -1.09; Ni -1.30 2.74 -1.18; Ni -1.37 -3.58 -1.14"}, "saddle of the hop in the easiest direction": {"energy_over_the_lowest_site_eV": 0.16, "nearest_neighbours_A": "2 Si at 2.37", "height_over_the_clean_slab's_outermost_atom_A": 1.59, "most_displaced_atom_of_the_slab": "Si, by 0.13 Å", "adatom's_Bader_charge_e": -0.72, "adatom's_Hirshfeld_moment_muB": 0.0, "change_in_the_work_function_eV": -0.01, "adatom's_rough_share_of_the_motion_along_the_path": 0.96, "atoms_around_the_adatom_A": "Au 0.00 0.00 0.00; Si -1.47 1.12 -1.48; Si 1.02 -1.51 -1.52; Ni -0.54 -0.49 -3.12; Ni -0.67 -2.98 -1.60; Ni 1.84 2.54 -1.65; Si 0.32 1.72 -3.08; Ni 1.98 0.11 -3.02; Ni -0.64 3.35 -1.68; Si 3.57 1.16 -1.62"}, "saddle of the hop in another direction": {"energy_over_the_lowest_site_eV": 1.262, "nearest_neighbours_A": "1 Ni at 2.47, 1 Ni at 2.48", "height_over_the_clean_slab's_outermost_atom_A": 1.91, "most_displaced_atom_of_the_slab": "Ni, by 0.12 Å", "adatom's_Bader_charge_e": -0.25, "adatom's_Hirshfeld_moment_muB": 0.0, "change_in_the_work_function_eV": -0.17, "adatom's_rough_share_of_the_motion_along_the_path": 0.89, "atoms_around_the_adatom_A": "Au 0.00 0.00 0.00; Ni -1.30 -0.73 -1.97; Ni 1.45 0.10 -2.01; Si 0.48 -2.06 -1.89; Si -1.99 1.54 -1.91; Si 0.67 2.72 -1.92; Si -0.19 0.29 -3.60; Si 3.25 1.56 -1.93"}, "other site 1": {"energy_over_the_lowest_site_eV": 0.101, "nearest_neighbours_A": "1 Si at 2.37, 1 Si at 2.40, 1 Ni at 2.74", "height_over_the_clean_slab's_outermost_atom_A": 1.48, "most_displaced_atom_of_the_slab": "Ni, by 0.15 Å", "adatom's_Bader_charge_e": -0.68, "adatom's_Hirshfeld_moment_muB": 0.0, "change_in_the_work_function_eV": 0.02, "atoms_around_the_adatom_A": "Au 0.00 0.00 0.00; Si -0.89 1.73 -1.35; Si 1.71 -0.90 -1.43; Ni -0.03 -2.32 -1.46; Ni 0.10 0.13 -3.02; Si -1.51 -1.50 -2.97; Si -3.37 -0.87 -1.46; Ni -2.43 0.73 -2.90; Si 0.95 2.32 -2.95; Ni 2.62 0.72 -2.87"}, "other site 2": {"energy_over_the_lowest_site_eV": 0.103, "nearest_neighbours_A": "1 Si at 2.37, 1 Si at 2.40, 1 Ni at 2.75", "height_over_the_clean_slab's_outermost_atom_A": 1.48, "most_displaced_atom_of_the_slab": "Si, by 0.81 Å", "adatom's_Bader_charge_e": -0.68, "adatom's_Hirshfeld_moment_muB": 0.0, "change_in_the_work_function_eV": 0.02, "atoms_around_the_adatom_A": "Au 0.00 0.00 0.00; Si -0.89 1.73 -1.35; Si 1.70 -0.90 -1.44; Ni -0.04 -2.32 -1.47; Ni 0.09 0.12 -3.02; Si -1.52 -1.50 -2.97; Si -3.38 -0.88 -1.47; Ni -2.44 0.73 -2.90; Si 0.94 2.32 -2.95; Ni 2.61 0.72 -2.88"}}, "in_the_other_searches": {"RPBE": {"lowest site": {"nearest_neighbours_A": "1 Si at 2.44, 1 Si at 2.47, 1 Ni at 2.75", "size_of_the_adatom's_moment_muB": 0.0}, "saddle of the easiest hop": {"nearest_neighbours_A": "1 Si at 2.40, 1 Si at 2.63, 1 Ni at 2.66", "size_of_the_adatom's_moment_muB": 0.0}}}, "clean_surface": {"work_function_eV": {"r²SCAN+rVV10": 4.83, "rev-vdW-DF2": 4.97, "RPBE": 4.65}, "top_layer's_d_band_centre_from_the_Fermi_level_eV": {"r²SCAN+rVV10": {"Ni": -1.93}}}, "free_atom": {"moment_muB": {"r²SCAN+rVV10": 1.0, "rev-vdW-DF2": 1.0, "RPBE": 1.0}}, "notes_on_the_results": {"doubts": ["The separate search in RPBE gave a lower barrier for hopping in any other direction. Its saddle isn't quite r²SCAN+rVV10's, so the difference may be a missed path's, and not the functional's.", "At the other site 2 an atom far from the adatom has moved by 0.8 Å, so its energy probably depends on the cell's size."]}, "run_times": ["r²SCAN+rVV10 relaxation of a clean slab (80 atoms): 416 s on 16 vCPUs (AMD EPYC).", "search for sites and paths on the learned potential PET-OMat-S v1.0.0 (81 atoms): 567 s on 8 vCPUs (Intel Xeon).", "r²SCAN+rVV10 single points that steer the search in the DFT code, 11 runs (81 atoms): 110 to 526 s each on 16 vCPUs (AMD EPYC, AMD EPYC 9755, Intel Xeon, Intel Xeon 6975P-C, Intel Xeon Platinum 8488C).", "search for sites and paths on the learned potential PET-MAD-S v1.6.0, corrected to the DFT points so far, 9 runs (81 atoms): 274 to 789 s each on 16 vCPUs (AMD EPYC, Intel Xeon).", "r²SCAN+rVV10 points that settle a minimum, and its search for lower states, in the DFT code, 4 runs (81 atoms): 386 to 1,018 s each on 16 vCPUs (AMD EPYC, Intel Xeon).", "r²SCAN+rVV10 points that settle a saddle, and its search for lower states, in the DFT code, 7 runs (81 atoms): 455 to 2,744 s each on 16 vCPUs (AMD EPYC, AMD EPYC 9755, Intel Xeon, Intel Xeon 6975P-C).", "search for sites and paths on the learned potential PET-MAD-S v1.6.0, corrected to the DFT points so far, 3 runs (81 atoms): 404 to 1,709 s each on 8 vCPUs (AMD EPYC).", "r²SCAN+rVV10 single point of a clean slab, with the search for lower states, in the DFT code (80 atoms): 361 s on 16 vCPUs (AMD EPYC).", "r²SCAN+rVV10 states of a free atom in the DFT code (1 atoms): 33 s on 8 vCPUs (AMD EPYC).", "r²SCAN+rVV10 single points for the adatom's vibrations in the DFT code, 3 runs (81 atoms): 205 to 491 s each on 16 vCPUs (AMD EPYC, AMD EPYC 9755).", "rev-vdW-DF2 relaxation of a clean slab, 2 runs (80 atoms): 69 to 359 s each on 16 vCPUs (AMD EPYC).", "rev-vdW-DF2 single point of a clean slab, with the search for lower states, in the DFT code (80 atoms): 268 s on 16 vCPUs (AMD EPYC).", "rev-vdW-DF2 states of a free atom in the DFT code (1 atoms): 17 s on 8 vCPUs (AMD EPYC).", "rev-vdW-DF2 points that settle a saddle, and its search for lower states, in the DFT code, 3 runs (81 atoms): 455 to 588 s each on 16 vCPUs (AMD EPYC 9755, Intel Xeon, Intel Xeon Platinum 8375C).", "rev-vdW-DF2 points that settle a minimum, and its search for lower states, in the DFT code, 3 runs (81 atoms): 298 to 822 s each on 16 vCPUs (AMD EPYC, AMD EPYC 9755, Intel Xeon).", "RPBE relaxation of a clean slab, 2 runs (80 atoms): 72 to 284 s each on 16 vCPUs (AMD EPYC).", "RPBE single point of a clean slab, with the search for lower states, in the DFT code (80 atoms): 242 s on 16 vCPUs (AMD EPYC).", "RPBE states of a free atom in the DFT code (1 atoms): 9 s on 8 vCPUs (AMD EPYC).", "RPBE points that settle a saddle, and its search for lower states, in the DFT code, 14 runs (81 atoms): 280 to 730 s each on 16 vCPUs (AMD EPYC, AMD EPYC 9755, Intel Xeon).", "RPBE points that settle a minimum, and its search for lower states, in the DFT code, 4 runs (81 atoms): 255 to 735 s each on 16 vCPUs (AMD EPYC, Intel Xeon).", "RPBE single points that steer the search in the DFT code, 9 runs (81 atoms): 47 to 362 s each on 16 vCPUs (AMD EPYC, AMD EPYC 9755, Intel Xeon, Intel Xeon 6975P-C)."]}